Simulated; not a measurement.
{"formula": "Ba2BiTaS6", "space_group": "C2/m", "property": "electronic permittivity and Born charges", "method": {"name": "HSE06 perturbation theory, with the ions held, on the structure from r²SCAN+rVV10", "program": "dft", "known_error": "In our tests of HSE06 on 19 crystals without moments, the electronic permittivity was typically 2% from the measured one, and at worst 35% too low."}, "notes": ["The indices and the reflectance, at normal incidence, hold well below the gap and above the vibrations, and the polarisability is by Clausius and Mossotti's relation. A single permittivity is a mean over directions, and the single index and the reflectance follow from the mean electronic permittivity. The principal indices are listed lowest first, and the birefringence is their spread.", "Tensors have x along a and y in the plane of a and b, and a Born tensor is that of the atom at its site's listed position, with a row for each direction of the field. An element's sites are numbered in the structure's order.", "The values leave out spin–orbit coupling.", "The remaining notes are on the crystal's structure and ground state.", "Without spin–orbit coupling, the gap in r²SCAN+rVV10 of a compound of Pb, Bi or Po can be far wider than the real one, as it is in PbTe and Bi₂Te₃.", "With spin–orbit coupling a gap in r²SCAN+rVV10 is usually too narrow, so it needn't be nearer the real one than the gap without."], "caution": "Some of these results are doubtful; see the notes after them.", "structure": {"cell": {"a": 12.243, "b": 7.054, "c": 7.321, "beta": 125.02}, "sites": [["Ba", "4i", 0.2472, 0, 0.7376], ["Bi", "2a", 0, 0, 0], ["Ta", "2d", 0, 0.5, 0.5], ["S", "4i", 0.2672, 0, 0.1805], ["S", "8j", 0.0498, 0.2592, 0.3184]], "relaxed_in": "r²SCAN+rVV10", "starting_structure": "a calculated one from the Open Quantum Materials Database"}, "values": {"electronic_permittivity": 9.59, "refractive_index": 3.1, "principal_refractive_indices": [3.072, 3.072, 3.146], "birefringence": 0.075, "reflectance_below_the_gap": 0.262, "electronic_polarisability_Å3_per_formula_unit": 45.8, "electronic_permittivity_tensor": [[9.56, 0, 0.21], [0, 9.44, 0], [0.21, 0, 9.77]], "born_charges_e": [{"site": "Ba", "mean": 2.71, "tensor": [[2.64, 0, -0.01], [0, 2.73, 0], [-0.16, 0, 2.75]]}, {"site": "Bi", "mean": 7.34, "tensor": [[7.25, 0, -1.03], [0, 6.77, 0], [1.27, 0, 7.99]]}, {"site": "Ta", "mean": 10.66, "tensor": [[10.83, 0, 1.85], [0, 10.72, 0], [-1.34, 0, 10.43]]}, {"site": "S1", "mean": -4.02, "tensor": [[-5.26, 0, -2.92], [0, -1.92, 0], [-2.65, 0, -4.88]]}, {"site": "S2", "mean": -3.84, "tensor": [[-3.21, 1.78, 1.26], [1.96, -4.78, -2.22], [1.43, -1.99, -3.54]]}]}, "ground_state": {"method": "r²SCAN+rVV10", "program": "dft", "energy_above_hull_meV_per_atom": 82, "magnetic_order": "none"}, "notes_on_the_results": {"notes": ["Where the gap without exact exchange is narrow or closed, as it is here, HSE06's electronic permittivity can be far off. In our test on PbS, as HSE06 relaxed it, it was 24% too low.", "The structure's stability wasn't tested in HSE06. In r²SCAN+rVV10 a vibration at Γ is imaginary, at 63i cm⁻¹."]}, "run_times": {"this_property": ["HSE06 single point (10 atoms, 3×3×3 k-mesh): 14 s on 16 vCPUs (Intel Xeon).", "HSE06 DFPT permittivity and Born charges with their ground state (10 atoms, 3×3×3 k-mesh, further k-points of its own for the field's response): 21 min on 16 vCPUs (Intel Xeon).", "Together these used 5.6 vCPU-hours."]}}